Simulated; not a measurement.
{"material": "amorphous Hf₅₈Si₂₇Al₁₅ oxide", "nominal_atomic_percent": {"Al": 5.13, "Hf": 19.83, "O": 65.81, "Si": 9.23}, "how_its_cells_were_made": "The learned potential PET-MAD-S 1.6 cooled 6 melts of about 100 atoms (starting temperature 4300 to 4500 K) at 96 to 98 K/ps, with its pressure corrected to DFT's, to 45% of their starting temperature, and then to 300 K in a few ps. VASP, in r²SCAN+rVV10 without spin, then relaxed each glass's atoms and volume at 0 K. Springs kept the hot anions from pairing. So fast a quench leaves more disorder than a real glass has, and the composition may really crystallise or unmix.", "cell": "Number 1 of 6. One cell's values scatter about the glass's.", "atoms_in_the_cell": {"Al": 6, "Hf": 20, "O": 67, "Si": 9}, "structure": {"method": "A learned potential's quench, last relaxed in r²SCAN+rVV10 by our DFT code.", "cubic_cell_side_angstrom": 10.672, "positions_angstrom": {"Al": [[10.62, 7.48, 9.17], [10.42, 1.34, 4.51], [1.8, 9.93, 10.24], [2.7, 8.61, 7.54], [0.31, 1.86, 1.9], [8.52, 10.27, 3.25]], "Hf": [[4.46, 7.94, 2.49], [1.98, 10.28, 3.15], [7.63, 7.71, 4.75], [3.54, 3.59, 7.04], [1.22, 0.55, 6.96], [7.71, 4.97, 8.84], [5.03, 6.54, 7.08], [7.84, 8.16, 8.07], [5.12, 0.46, 7.54], [2.41, 6.17, 4.94], [0.29, 3.79, 7.04], [10.39, 8.39, 2.06], [3.17, 6.55, 9.76], [7.87, 3.92, 5.82], [5.54, 5.4, 3.73], [2.58, 3.32, 2.74], [10.2, 4.48, 3.53], [5.61, 4.04, 0.72], [6.05, 7.32, 0.1], [7.23, 10.37, 0.45]], "O": [[9.47, 2.78, 1.65], [6.88, 9.68, 3.97], [7.72, 6.09, 0.29], [4.03, 9.75, 3.43], [6.83, 3.61, 9.92], [4.8, 5.58, 10.43], [9.19, 8.57, 3.71], [4.51, 2.37, 0.6], [8.75, 0.58, 10.05], [2.1, 1.35, 2.19], [9.69, 9.01, 8.92], [6.42, 6.7, 8.76], [9.62, 6.07, 2.29], [3.41, 2.81, 4.54], [0.6, 7.0, 5.07], [0.74, 0.26, 9.16], [0.95, 9.79, 1.09], [9.87, 4.67, 5.41], [5.96, 8.99, 1.38], [7.62, 1.0, 2.27], [5.82, 6.33, 1.92], [3.59, 6.42, 3.37], [5.41, 1.16, 3.84], [5.7, 7.46, 4.13], [8.99, 6.64, 8.75], [3.12, 10.38, 7.56], [2.05, 2.31, 7.21], [9.16, 8.01, 6.35], [3.86, 7.74, 0.58], [4.19, 2.08, 8.65], [8.71, 9.48, 1.52], [9.65, 0.43, 7.49], [9.81, 4.72, 10.59], [4.37, 5.24, 5.57], [5.68, 0.43, 9.71], [8.97, 4.0, 7.62], [6.09, 3.55, 4.61], [3.25, 7.53, 6.2], [4.12, 7.87, 8.46], [1.73, 8.32, 9.36], [7.18, 8.83, 9.86], [1.3, 0.31, 4.91], [10.31, 0.42, 2.91], [4.91, 2.1, 6.35], [10.22, 7.31, 0.28], [1.19, 3.27, 0.97], [6.61, 7.75, 6.5], [3.74, 5.22, 8.17], [6.58, 4.88, 7.09], [5.04, 10.14, 5.82], [7.56, 2.01, 6.46], [3.2, 0.21, 10.44], [10.56, 2.11, 6.08], [8.67, 2.91, 3.98], [7.26, 10.27, 7.32], [0.55, 2.69, 3.55], [1.59, 5.57, 10.42], [0.74, 3.55, 8.97], [1.49, 4.93, 3.39], [1.51, 8.38, 3.05], [0.55, 6.73, 7.66], [8.93, 0.3, 5.02], [1.02, 9.05, 6.8], [7.55, 5.7, 4.5], [4.36, 4.14, 2.47], [1.93, 4.64, 6.22], [7.03, 3.72, 2.11]], "Si": [[0.11, 7.7, 6.41], [9.27, 6.02, 0.7], [8.3, 0.6, 6.52], [8.09, 2.56, 2.46], [0.7, 4.22, 10.4], [5.39, 10.27, 4.28], [4.31, 1.31, 10.1], [4.98, 2.41, 4.74], [9.8, 10.61, 9.06]]}}, "density": {"method": "The volume that VASP's r²SCAN+rVV10 gave after the learned potential's quench.", "known_error": "It was 4% from the measured density (root mean square) in 45 oxide glasses and dense films.", "g_per_cm3": 6.91}, "thermal_conductivity": {"method": "Calculated by the harmonic theory of Allen and Feldman, in r²SCAN+rVV10 without spin, by our plane-wave PAW DFT code. That relaxed the cell's atoms again at its volume, to 0.003 eV/Å, and found its force constants by perturbation theory, at 500 eV and Γ. They were interpolated to 4×4×4 wavevectors, with the long-ranged forces of the Born charges. A mode's diffusivity sums its couplings to the others by the heat flux, and we gave that sum's delta function a Gaussian's standard deviation of 1.3 meV, which is four spacings of the lower half of the modes. The modes have Bose–Einstein statistics, and the structure is frozen at every temperature. Anharmonicity, the long free paths of sound waves, any electrons' heat and a film's interfaces are left out.", "known_error": "It usually reads low, and it failed its check on films. For about 55 bulk oxide glasses at room temperature, it gave a median 0.8 of the measured value, and 0.65 to 1.1 for eight in ten. About a quarter of those were measured as diffusivities, which we multiplied by our own heat capacities. For 19 oxide and nitride films the median was 0.8 too, but that range was 0.5 to 1.6, and it predicted the changes between one laboratory's films no better than assuming none. In–Zn and In–Ga–Zn oxides read 0.45 to 0.75, and no oxide of Hf or Zr could be checked. Other temperatures are nearly unchecked, and the cold values can be much lower still, as Si₃N₄'s was at 100 K.", "at_300_k_w_per_m_k": 0.764, "along_x_y_and_z_at_300_k_w_per_m_k": [0.765, 0.696, 0.832], "by_temperature_w_per_m_k": {"100 K": 0.345, "150 K": 0.494, "200 K": 0.611, "250 K": 0.699, "300 K": 0.764, "400 K": 0.849, "500 K": 0.898, "600 K": 0.929}}, "dielectric_response": {"method": "Perturbation theory in r²SCAN+rVV10 by our DFT code, on a shifted 2×2×2 mesh, with the ions' part from the harmonic modes at Γ. One soft mode can dominate that part in a cell.", "known_error": "These weren't themselves checked against measurements. In 356 oxide cells both constants were a median 2% above those of a method in VASP, whose static constant erred by about 25% against measured oxides. That one was 1.6 to 1.8 times too high for five of nine films with much La or Zr, and only 0.4 to 0.6 of the four highest measured constants, those of Nb₂O₅, SrTa₂O₆, LaLuO₃ and a bismuth borate.", "electronic_dielectric_constant": 3.66, "static_dielectric_constant": 13.4, "mean_born_charges_e": {"Al": 3.0, "Hf": 4.85, "O": -2.19, "Si": 3.5}}, "run_times": ["r²SCAN+rVV10 relaxation, perturbation theory with a field and Allen–Feldman sums in our DFT code (102 atoms): 692 s on 16 vCPUs (AMD EPYC)."]}